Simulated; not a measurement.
{"formula": "CsAsS2", "space_group": "C2/c", "property": "electric field gradients and quadrupole couplings", "method": {"name": "r²SCAN+rVV10", "program": "dft", "known_error": "In our tests on 74 crystals, 83 quadrupole couplings of various elements lay typically 10% from the measured ones, and within 25% four times in five, though small ones can be far off."}, "notes": ["The gradients are for atoms at rest. Vzz is the tensor's principal value of largest size. A coupling is the size of eQVzz/h, for the isotope's tabulated quadrupole moment Q (Stone, IAEA, INDC(NDS)-0833, 2021).", "The remaining notes are on the crystal's structure and ground state.", "The gap in r²SCAN+rVV10 is typically 20 to 30% too narrow, by our tests."], "caution": "Some of these results are doubtful; see the notes after them.", "values": {"sites": {"Cs": {"Vzz_1e21_V_per_m2": -7.66, "asymmetry": 0.85, "isotope": "133Cs", "quadrupole_coupling_size_MHz": 0.635, "highest_NQR_line_MHz": 0.126}, "As": {"Vzz_1e21_V_per_m2": -17.6, "asymmetry": 0.83, "Vzz_axis": "along b", "isotope": "75As", "quadrupole_coupling_size_MHz": 132, "highest_NQR_line_MHz": 73.4}, "S": {"Vzz_1e21_V_per_m2": 14.2, "asymmetry": 0.87, "isotope": "33S", "quadrupole_coupling_size_MHz": 23.9, "highest_NQR_line_MHz": 13.4}}}, "structure": {"cell": {"a": 8.414, "b": 10.986, "c": 6.464, "beta": 115.41}, "sites": [["Cs", "4e", 0, 0.1662, 0.25], ["As", "4e", 0, 0.5607, 0.25], ["S", "8f", 0.1928, 0.4399, 0.1944]], "relaxed_in": "r²SCAN+rVV10", "starting_structure": "a calculated one, made by putting other elements into a structure from the Materials Project or the Crystallography Open Database and relaxing it with the learned potential PET-OMat"}, "ground_state": {"method": "r²SCAN+rVV10", "program": "dft", "energy_above_hull_meV_per_atom": 65, "magnetic_order": "none"}, "notes_on_the_results": {"notes": ["By Löwdin's projections, As's p orbital along the axis of Vzz holds 1.08 electrons, and the two across it 0.83 each on average. These counts move charge from anions to cations, so they compare only between sites with like neighbours, and to about 0.03 electron. In our tests such counts followed large changes of a gradient, but not always those of about 10%.", "Where the asymmetry is near 1, Vzz's sign and axis say little.", "The remaining notes are on the crystal's structure and ground state.", "The crystal lies 65 meV per atom above another structure of this formula, one built by analogy with a form of CsAsSe₂, in space group P2_1/c."]}, "run_times": {"this_property": ["r²SCAN+rVV10 single point with electric field gradients (8 atoms, 144 k-points): 33 s on 4 vCPUs (Intel Xeon).", "r²SCAN+rVV10 single point (8 atoms, 144 k-points): 36 s on 4 vCPUs (Intel Xeon).", "Together these used 4.6 vCPU-minutes."]}}